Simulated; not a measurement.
{"material": "Im-3m Nb(110) on Pm-3m ScPd₃(110)", "family": "joints between two conductors", "design": {"substrate": "ScPd3", "film": "Nb", "fit": 1}, "method": "One abrupt interface between two stoichiometric slabs in vacuum, at 0 K, with the film strained to the substrate. Indices are on the axes of each space group's standard setting. Each crystal was relaxed beforehand in r²SCAN+rVV10 in VASP. The learned potential PET-MAD ranked its faces and endings, and with D3 chose the arrangement, and but for magnetic metals and some other magnets set the film's thinning and inner displacements and each slab's far face, which DFT holds as they are. r²SCAN+rVV10 in our DFT code (PAW, 480 eV, dipole correction) relaxed up to 6 Å on each side of the interface, and the same atoms of each slab alone, for up to three pairs of endings. The values are those of the pair with the highest work of separation less the cost of its two cuts, which is the potential's less what the bare slabs gain in DFT.", "check_against_measurements": {"summary": "The works were compared with published values for 30 pairs. The 6 pairs of solid elements, whose values rest on estimated surface energies, were 0.27 J/m² off (root mean square), but the 24 of a metal on a carbide, nitride or boride, mostly measured as liquid drops and then raised by 28% (the median by which the solid metals' calculated surface energies exceed their liquids' measured surface tensions), were 1.3 J/m² too high on average, and their differences hardly beat predicting none (1.15 against 1.26 J/m²). The work functions of 41 faces, nearly all of elements, were 0.31 eV off, and 0.11 eV too low on average. Works between other compounds, and the distance, are unchecked. About a fifth of the library was added after this comparison: most of its magnets, ordered alloys and semimetals, every crystal of over 24 atoms, and those with Pr, Nd or a noble gas.", "properties": {"work of separation": {"bar": "missed, with an error in a change of 1.18 J/m², against a bar of 0.45 and 1.44 for predicting no change", "least_change_taken_as_resolved": "1.45 J/m²"}, "contact potential": {"bar": "missed, with an error in a change of 0.41 eV, against a bar of 0.30 and 0.82 for predicting no change", "least_change_taken_as_resolved": "0.45 eV"}}}, "warnings": ["Nothing tests how far the two crystals would react in time, or whether this interface could be grown. Other faces, endings or oxygen contents can give very different values."], "substrate": {"formula": "ScPd3", "space_group": "Pm-3m", "lattice_lengths_A": [3.966, 3.966, 3.966], "face": "(110)", "cells_in_the_ending": 1, "outer_planes_before_relaxing": "Pd₂, ScPd at 1.4 Å, Pd₂ at 2.8 Å", "on_the_relaxed_bare_face": "each element's outermost atom lies at a depth of 0.0 Å for Pd and 1.3 Å for Sc", "bare_work_function_eV": 4.51}, "film": {"formula": "Nb", "space_group": "Im-3m", "lattice_lengths_A": [3.294, 3.294, 3.294], "face": "(110)", "cells_in_the_ending": 1, "outer_planes_before_relaxing": "Nb, Nb at 2.3 Å", "note": "The lattice lengths are the unstrained crystal's, and the bare levels the strained film's.", "bare_work_function_eV": 4.77}, "fit": "6 cells of Nb(110) on 2 of ScPd₃(110), with [1-1-1] along [1-10], in 44.5 Å² and 70 atoms; the film is strained by −1.7% and −1.7% in the plane and +3.0% along its normal", "values": {"work_of_separation_J_per_m2": 4.07, "shortest_distance_across_A": 2.51, "contact_potential_eV": 0.25}, "standard_errors": {}, "definitions": {"work_of_separation_J_per_m2": "The energy to part the interface into two relaxed slabs, with the film still strained.", "shortest_distance_across_A": "The shortest distance between an atom of the substrate and one of the film.", "contact_potential_eV": "The film's work function less the substrate's, on the bare faces that join."}, "search": ["the learned potential PET-MAD, with D3's dispersion, relaxed 30 placings of 3 pairs of endings, and has a work of separation of 4.21 J/m² for this one", "ScPd₃ ends, before relaxing and in one cell of its face, in Pd₂, ScPd at 1.4 Å, Pd₂ at 2.8 Å"], "other_endings": ["in the same DFT with ScPd₃ ending in Pd, ScPd at 1.4 Å, Pd₂ at 2.8 Å (the cut goes through a plane of Pd₂, and leaves it partly filled, with Pd), which ranks 0.50 J/m² behind: contact potential +0.45 eV and work of separation 3.75 J/m², with a bare work function of 4.31 eV for ScPd₃ and Nb–Pd nearest across (its joined cell's furthest atom, of Pd, moved 2.64 Å; less sure, for a rearranged joined cell and a rearranged bare slab)", "in the same DFT with ScPd₃ ending in ScPd, Pd₂ at 1.4 Å, ScPd at 2.8 Å, which ranks 1.02 J/m² behind: contact potential +0.98 eV and work of separation 3.04 J/m², with a bare work function of 3.78 eV for ScPd₃ and Nb–Pd nearest across (its joined cell's furthest atom, of Nb, moved 0.29 Å)"], "bonding": "shortest distance across 2.51 Å (Nb–Pd, the film's atom first); contacts within 1.17 times their covalent radii and 0.7 Å of both atoms' shortest: Nb–Pd 36.0 per nm² at 2.51–3.20 Å", "structure": {"cell_A": [[0.0, 5.608, 0.0], [-7.931, 0.0, 0.0], [0.0, 0.0, 38.4]], "symbols": "Sc Pd Pd Pd Sc Pd Pd Pd Sc Pd Pd Pd Sc Pd Pd Pd Sc Pd Pd Pd Sc Pd Pd Pd Sc Pd Pd Pd Sc Pd Pd Pd Sc Pd Pd Pd Sc Pd Pd Pd Nb Nb Nb Nb Nb Nb Nb Nb Nb Nb Nb Nb Nb Nb Nb Nb Nb Nb Nb Nb Nb Nb Nb Nb Nb Nb Nb Nb Nb Nb", "substrate_atoms": 40, "positions_from_the_learned_potential_A": [[-3.96, 2.81, 7.29], [-3.96, 0.0, 7.21], [-1.98, 4.2, 8.44], [-1.98, 1.41, 8.44], [-3.97, 0.0, 9.92], [-3.97, 2.81, 9.9], [-1.98, 1.4, 11.3], [-1.98, 4.21, 11.3], [-3.97, 2.8, 12.69], [-3.97, 0.0, 12.69], [-1.98, 4.21, 14.09], [-1.98, 1.4, 14.09], [-3.96, 5.6, 15.49], [-3.97, 2.8, 15.46], [-2.13, 1.4, 16.92], [-2.14, 4.2, 16.94], [-3.97, 2.8, 18.6], [-3.97, 5.59, 18.84], [-1.62, 4.36, 19.65], [-1.61, 1.53, 19.61], [-7.93, 2.81, 7.29], [-7.93, 0.0, 7.21], [-5.95, 4.2, 8.44], [-5.95, 1.41, 8.44], [-0.0, 0.0, 9.92], [-7.93, 2.81, 9.9], [-5.95, 1.4, 11.3], [-5.95, 4.21, 11.3], [0.0, 2.8, 12.69], [0.0, 0.0, 12.69], [-5.95, 4.21, 14.09], [-5.95, 1.4, 14.09], [-0.0, 0.0, 15.42], [-7.93, 2.81, 15.44], [-5.79, 1.39, 16.94], [-5.8, 4.2, 16.92], [-7.93, 2.79, 17.97], [-0.0, 5.6, 17.97], [-6.34, 4.06, 19.61], [-6.3, 1.22, 19.65], [-0.02, 5.59, 31.19], [-1.34, 4.66, 28.92], [-0.01, 5.59, 26.51], [-1.31, 4.66, 24.09], [-0.0, 5.6, 21.64], [-2.66, 0.91, 31.19], [-3.98, 5.59, 28.92], [-2.66, 0.92, 26.51], [-3.97, 5.6, 24.15], [-2.72, 0.8, 21.77], [-5.3, 1.85, 31.19], [-6.62, 0.92, 28.92], [-5.3, 1.85, 26.51], [-6.64, 0.93, 24.08], [-5.23, 1.99, 21.83], [-0.02, 2.78, 31.19], [-1.34, 1.85, 28.92], [-0.01, 2.79, 26.51], [-1.31, 1.84, 24.08], [-0.0, 2.79, 21.62], [-2.66, 3.72, 31.19], [-3.98, 2.79, 28.92], [-2.66, 3.72, 26.51], [-3.98, 2.79, 24.16], [-2.71, 3.6, 21.83], [-5.3, 4.65, 31.19], [-6.62, 3.72, 28.92], [-5.3, 4.65, 26.51], [-6.64, 3.74, 24.08], [-5.21, 4.78, 21.77]], "relaxed_positions_A": [[-3.96, 2.81, 7.29], [-3.96, 0.0, 7.21], [-1.98, 4.2, 8.44], [-1.98, 1.41, 8.44], [-3.97, 0.0, 9.92], [-3.97, 2.81, 9.9], [-1.98, 1.4, 11.3], [-1.98, 4.21, 11.3], [-3.97, 2.8, 12.69], [-3.97, 0.0, 12.69], [-1.98, 4.21, 14.09], [-1.98, 1.4, 14.09], [-3.97, 5.61, 15.45], [-3.97, 2.8, 15.48], [-2.11, 1.38, 16.92], [-2.12, 4.2, 16.93], [-3.97, 2.8, 18.48], [-3.97, 5.6, 18.83], [-1.66, 4.38, 19.64], [-1.65, 1.54, 19.62], [-7.93, 2.81, 7.29], [-7.93, 0.0, 7.21], [-5.95, 4.2, 8.44], [-5.95, 1.41, 8.44], [-0.0, 0.0, 9.92], [-7.93, 2.81, 9.9], [-5.95, 1.4, 11.3], [-5.95, 4.21, 11.3], [0.0, 2.8, 12.69], [0.0, 0.0, 12.69], [-5.95, 4.21, 14.09], [-5.95, 1.4, 14.09], [-0.0, -0.0, 15.4], [-7.93, 2.8, 15.45], [-5.81, 1.4, 16.93], [-5.82, 4.22, 16.92], [-7.93, 2.8, 18.0], [-0.0, 5.6, 18.01], [-6.29, 4.06, 19.62], [-6.27, 1.21, 19.64], [-0.01, 5.6, 31.14], [-1.33, 4.67, 28.86], [-0.0, 5.6, 26.46], [-1.3, 4.65, 24.06], [-0.0, 5.6, 21.63], [-2.65, 0.92, 31.14], [-3.97, 5.6, 28.86], [-2.65, 0.93, 26.46], [-3.97, 5.6, 24.14], [-2.7, 0.83, 21.8], [-5.29, 1.86, 31.14], [-6.62, 0.93, 28.86], [-5.29, 1.86, 26.46], [-6.63, 0.94, 24.06], [-5.26, 1.98, 21.81], [-0.01, 2.79, 31.14], [-1.33, 1.86, 28.86], [-0.0, 2.8, 26.46], [-1.31, 1.84, 24.07], [-0.0, 2.8, 21.62], [-2.65, 3.73, 31.14], [-3.97, 2.8, 28.86], [-2.65, 3.73, 26.46], [-3.97, 2.8, 24.13], [-2.67, 3.62, 21.81], [-5.29, 4.66, 31.14], [-6.62, 3.73, 28.86], [-5.29, 4.67, 26.46], [-6.63, 3.75, 24.07], [-5.24, 4.76, 21.8]], "largest_force_eV_per_A": 0.037}, "run_times": ["structure search with the learned potential PET-MAD and D3 (70 atoms): 175 s on 16 vCPUs (AMD EPYC).", "r²SCAN+rVV10 relaxation of a slab in our DFT code, 7 runs (30 to 70 atoms): 26 to 222 s each on 16 vCPUs (AMD EPYC).", "r²SCAN+rVV10 single point of a slab in our DFT code, 7 runs (30 to 70 atoms): 35 to 156 s each on 16 vCPUs (AMD EPYC)."]}